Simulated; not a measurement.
{"formula": "Co5Al", "space_group": "Cmmm", "property": "electric field gradients and quadrupole couplings", "method": {"name": "r²SCAN", "program": "dft", "known_error": "In our tests on 74 crystals, none a known magnet or with a U, 83 quadrupole couplings lay typically 10% from the measured ones, but small ones can be far off, and in four salts with nearly degenerate d orbitals Fe's Mössbauer splittings were mostly 1.6 to 3 times too large."}, "notes": ["The gradients are for atoms at rest. Vzz is the tensor's principal value of largest size. A coupling is the size of eQVzz/h, for the isotope's tabulated quadrupole moment Q (Stone, IAEA, INDC(NDS)-0833, 2021). A site's number counts its element's sites in the structure's order.", "The gradients are those of the magnetic state, whose order, uneven filling of the orbitals or slight distortion can give a site a gradient or an asymmetry that the structure's symmetry forbids. Where it makes a site's atoms differ, the largest is given. An NQR line leaves out the hyperfine field of that order, which would split it.", "The remaining notes are on the crystal's structure and ground state.", "r²SCAN puts the magnetic metals Cr, Fe and Co too low in energy beside many of their compounds, so one that has been made can seem unstable, most of all where that element is among its competing phases.", "r²SCAN can give a metal moments that are too large, or that the real one lacks, and can choose the wrong order."], "caution": "Some of these results are doubtful; see the notes after them.", "structure": {"cell": {"a": 3.573, "b": 10.508, "c": 3.594}, "sites": [["Co", "2a", 0, 0, 0], ["Co", "4i", 0, 0.3298, 0], ["Co", "4j", 0, 0.1721, 0.5], ["Al", "2c", 0.5, 0, 0.5]], "relaxed_in": "r²SCAN", "starting_structure": "a calculated one from the Alexandria database"}, "values": {"sites": {"Co1": {"Vzz_1e21_V_per_m2": 4.53, "asymmetry": 0.08, "isotope": "59Co", "quadrupole_coupling_size_MHz": 46.0, "highest_NQR_line_MHz": 9.86}, "Co2": {"Vzz_1e21_V_per_m2": 1.55, "asymmetry": 0.41, "isotope": "59Co", "quadrupole_coupling_size_MHz": 15.7, "highest_NQR_line_MHz": 3.31}, "Co3": {"Vzz_1e21_V_per_m2": -1.09, "asymmetry": 0.15, "isotope": "59Co", "quadrupole_coupling_size_MHz": 11.0, "highest_NQR_line_MHz": 2.36}, "Al": {"Vzz_1e21_V_per_m2": -0.25, "asymmetry": 0.59, "Vzz_axis": "along c", "isotope": "27Al", "quadrupole_coupling_size_MHz": 0.885, "highest_NQR_line_MHz": 0.251}}}, "ground_state": {"method": "r²SCAN", "program": "dft", "energy_above_hull_meV_per_atom": 73, "magnetic_order": "ferromagnetic"}, "notes_on_the_results": {"notes": ["By Löwdin's projections, Al's p orbital along the axis of Vzz holds 0.93 electrons, and the two across it 0.92 each on average. These counts move charge from anions to cations, so they compare only between sites with like neighbours, and to about 0.03 electron. In our tests an imbalance of under 0.2 electron followed the gradient poorly.", "At Co1, Co2 and Co3, a coarser mesh of k-points may change the gradient by up to a quarter, or by 0.04 × 10²¹ V/m² where it is small."]}, "run_times": {"this_property": ["r²SCAN single point with electric field gradients, 2 runs (6 atoms, spin-polarised): 46 s (2,592 k-points) and 99 s (5,760 k-points) on 16 vCPUs (AMD EPYC).", "r²SCAN single point (6 atoms, 1,344 k-points, spin-polarised): 2.3 min on 4 vCPUs (AMD EPYC).", "Together these used 48 vCPU-minutes."]}}